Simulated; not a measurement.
{"formula": "CrNi2Ir", "space_group": "I-4m2", "property": "magnetic ground state among collinear orders", "method": {"name": "r²SCAN", "program": "dft", "known_error": "On metals of V to Ni other than oxides and halides in our tests, it told rightly whether a magnet has a net moment or is an antiferromagnet in 82 of 96, made strong magnets' net moments 14% too large on average, and gave moments to 13 of 22 that have no magnetic order. Its competing phases and elements may have used any of our builds. Put on one zero, their energies agreed within 0.13 meV per atom in nine of ten, but about one magnetic run in fifty ended in another state."}, "notes": ["The moments are spins alone, and a site's is that within a sphere whose radius is about 0.4 of its atom's shortest bond.", "A label such as Ni1 counts that element's sites, in the structure's order.", "The values with spin–orbit coupling rest on a further run, with no atom moved and the spins started along c. All the others leave it out.", "r²SCAN puts the magnetic metals Cr, Fe and Co too low in energy beside many of their compounds, so one that has been made can seem unstable, most of all where that element is among its competing phases.", "Plain r²SCAN's moments in the antiferromagnetic metals that we tested were about right where the measured ones are large, but 1 to 2 μB too high where those are about 2 μB or less. Plain r²SCAN also gives moments, small or large, to many metals that have no magnetic order."], "caution": "Some of these results are doubtful; see the notes after them.", "values": {"magnetic_order": "antiferromagnetic", "kind_of_order_is_decided_in_this_method": true, "net_moment_μB_per_formula_unit": 0.0, "site_moments_μB": {"Cr": [2.25, -2.25], "Ni1": [0.5, -0.5]}, "with_spin_orbit": {"sizes_of_spin_moments_μB": {"Cr": 2.26, "Ni": {"from": 0.01, "to": 0.47}}}, "without_it_on_the_same_k_points": {"sizes_of_spin_moments_μB": {"Cr": 2.27, "Ni": {"from": 0.0, "to": 0.49}}}, "list_of_orders": [{"order": "the ground state's order (spins opposed in all of the Cr–Cr pairs at 3.63 Å, half at 4.45 Å and none at 7.27 Å)", "energy_meV_per_magnetic_atom": -13.0}, {"order": "spins opposed in none of the Cr–Cr pairs at 3.63 Å, all at 4.45 Å and none at 7.27 Å", "energy_meV_per_magnetic_atom": -3.6}, {"order": "parallel spins on Cr with Ni1 and Ni2 opposed", "energy_meV_per_magnetic_atom": 0}, {"order": "spins opposed in all of the Cr–Cr pairs at 3.63 Å, half at 4.45 Å and all at 7.27 Å", "energy_meV_per_magnetic_atom": 12.0}]}, "structure": {"cell": {"a": 3.621, "c": 7.285}, "sites": [["Cr", "2a", 0, 0, 0], ["Ni", "2b", 0, 0, 0.5], ["Ni", "2c", 0, 0.5, 0.25], ["Ir", "2d", 0, 0.5, 0.75]], "relaxed_in": "r²SCAN", "starting_structure": "a calculated one from the Alexandria database"}, "ground_state": {"method": "r²SCAN", "program": "dft", "energy_above_hull_meV_per_atom": 42}, "notes_on_the_results": {"notes": ["By their coarse meshes of k-points, the list's energies can be several meV off.", "Spins are opposed in half of the Cr–Ni1 pairs at 2.56 Å and in all of the Cr–Cr pairs at 3.62 Å. The spins form alternating (110) layers, 2.6 Å apart.", "This is the lowest state found from nine collinear starts. The list's distances and energies, per magnetic atom, are from rougher runs with fewer k-points, on the structure relaxed from parallel spins. With the two compared states relaxed and with the full k-points, this state lies 10.4 meV per magnetic atom below the state whose large Cr spins are parallel. The list leaves out further states, from +36 up. The atoms that count as magnetic here are all of the Cr and half of the Ni."]}}